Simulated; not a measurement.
{"formula": "Sr3Mg6In5", "space_group": "Immm", "property": "optical response and colour of a metal", "method": {"name": "r²SCAN", "program": "dft", "known_error": "In our tests on 21 metals, its reflectance near 633 nm missed the measured one by 4 percentage points in the median, but by 19 to 28 in copper, TiN and AuAl₂, and in an earlier test by 38 in VN."}, "notes": ["The spectrum is that of independent particles, without local fields or spin–orbit coupling. The free electrons' damping isn't calculated, but taken as 0.1 eV. The transitions between bands are smeared by 0.1 eV, and their lifetimes, which would smooth peaks and dips, are left out.", "A reflectance is a flat surface's at normal incidence, and the colour is that of its mirror reflection in daylight. They and ε are means over polarisations. The film is free-standing and has that mean ε, and the sunlight is AM1.5G. The sphere is far smaller than the wavelength, and a value for a range is a mean over photon energy.", "The lowest plasmon is taken as the first energy at which ε₁ rises through zero with an ε₂ under 2, or under 5 if that zero is sharp. The strongest peak of energy loss can lie far higher. Over 8 eV ε₁ often grazes zero, so the plasmon can be many eV wide, and another zero could have counted. Its energy hasn't been tested against measurement."], "values": {"unscreened_plasma_energy_of_free_electrons_eV": 3.42, "least_unscreened_plasma_energy_over_polarisations_eV": 2.4, "polarisation_of_plasmon_and_onset": "along b", "lowest_plasmon_eV": 10.83, "interband_onset_eV": null, "reflectance_percent": {"450 nm": 65, "550 nm": 67, "633 nm": 67, "650 nm": 67}, "permittivity_at_633_nm": {"ε1": -11, "ε2": 30}, "interband_ε2": {"0.5 eV": 43, "0.75 eV": 29, "1 eV": 30, "1.25 eV": 32, "1.5 eV": 37, "2 eV": 28, "3 eV": 11, "5 eV": 2.9}, "plasmonic_quality_−ε1/ε2_at_633_nm": 0.38, "colour_CIELAB": {"L*": 86, "a*": 0, "b*": 2, "C*": 2}, "sunlight_absorbed_by_an_opaque_piece_percent": 36, "daylight_through_a_10_nm_film_percent": 19, "width_of_hyperbolic_range_eV": 0.0, "absorption_of_a_small_sphere_in_water_um2_per_um3": {"400 to 700 nm": 14, "700 to 1350 nm": 3.8}, "mean_interband_ε2_from_800_to_2500_nm": 33}, "structure": {"cell": {"a": 4.962, "b": 10.586, "c": 14.588}, "sites": [["Sr", "2a", 0, 0, 0], ["Sr", "4i", 0, 0, 0.2878], ["Mg", "4h", 0, 0.18, 0.5], ["Mg", "8l", 0, 0.2834, 0.1445], ["In", "2d", 0.5, 0, 0.5], ["In", "8l", 0, 0.362, 0.3463]], "relaxed_in": "r²SCAN", "starting_structure": "a calculated one from the Alexandria database"}, "ground_state": {"method": "r²SCAN", "program": "dft", "energy_above_hull_meV_per_atom": 4, "magnetic_order": "none"}, "notes_on_the_results": {"notes": ["The free electrons' plasma energy is 3.42 eV (3.8 along a, 3.9 along b and 2.4 along c). The plasmon is given for light polarised along b, where the crystal conducts best. That polarisation's ε₁ first rises through zero at 0.81 eV, but with an ε₂ of 38 that is too damped to count as a plasmon. The lowest zero that is sharp, or has little loss, is the plasmon at 10.83 eV.", "Up to 8 eV, the mean ε₂ of the transitions between bands has a local peak of 37 at 1.6 eV. For light polarised along b, the ε₂ of the transitions between bands is already over 1 at 0.3 eV, the lowest energy that is looked at, so no onset is given. A clear window, in which it stays under 1 just above the plasmon, is looked for only where the plasmon lies under 5 eV.", "At 633 nm, depending on the polarisation, it reflects 63% along a, 70% along b and 69% along c, a contrast of 7 points.", "The absorption of a small sphere of it in water has no strong, clear peak between 0.5 and 5 eV, but rises to 190 μm² per μm³ by 5 eV. The sphere's plasmon needs ε₁ near −3.5 and a small ε₂.", "From 0.43 eV to 0.98 eV, ε₁ is negative for one polarisation and positive for another, and that is the widest of several such stretches. But to count as hyperbolic it has to be larger in size than ε₂ in both, and no such range is 0.05 eV wide. Within that stretch it comes nearest at 0.70 eV, where ε is −12 + 32i along a, −15 + 39i along b and 11 + 30i along c."]}, "run_times": {"this_property": ["r²SCAN single point with independent-particle optics (14 atoms, 160 k-points, 80-point k-mesh for the optics, 199 bands, k·p interpolation between the k-points): 2.2 min on 4 vCPUs (AMD EPYC)."]}}